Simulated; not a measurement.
{"formula": "Cs3Sb2I9", "space_group": "P-3m1", "property": "the gap in a hybrid whose share of exact exchange follows the crystal's screening", "method": {"name": "a dielectric-dependent hybrid, starting from the crystal as relaxed in r²SCAN+rVV10", "program": "dft", "run_in": "DD-r²SCANH with spin–orbit coupling", "in_general": "DD-r²SCANH is r²SCAN with a share 1/ε∞ of exact exchange at every range. Elements beyond Ni bring spin–orbit coupling, except beside some lanthanides. Zero-point motion, narrowing wide gaps by up to 1 eV, is omitted. Allowing for both, over 39 solids (Riemelmoser et al., 2026, Nat. Commun. 17, 8323) its mean error was 0.1 eV for gaps under 4.5 eV and 0.4 above. HSE06 rivals it only below 2 eV. The DFT code gives the permittivity and the levels, and our own scripts find the band edges among them.", "caveats": ["This hybrid has no fitted number, but its authors chose r²SCAN as its base by agreement with measured band gaps, and this crystal may have been among those compared."]}, "values": {"band_gap_by_DD-r²SCANH_in_eV": 2.12, "excess_of_the_least_direct_gap_over_the_band_gap_by_DD-r²SCANH_in_eV": 0.03, "electronic_permittivity_by_r²SCAN": 5.44}, "structure": {"cell": {"a": 8.39, "c": 10.364}, "sites": [["Cs", "1a", 0, 0, 0], ["Cs", "2d", "1/3", "2/3", 0.3294], ["Sb", "2d", "1/3", "2/3", 0.8105], ["I", "3e", 0.5, 0, 0], ["I", "6i", 0.1656, 0.8344, 0.6614]], "relaxed_in": "r²SCAN+rVV10", "starting_structure": "a measured one from the Crystallography Open Database"}, "notes_on_the_results": {"notes": ["The DFT code calculated the crystal as relaxed in r²SCAN+rVV10, with no atom moved, in the dielectric-dependent hybrid DD-r²SCANH, which here is r²SCAN with 18.4% exact exchange at every range.", "That share is the inverse of the electronic permittivity, which by perturbation theory in r²SCAN is 5.44, the mean of the principal values 5.34, 5.49 and 5.49.", "Band gap in DD-r²SCANH, with spin–orbit coupling: 2.12 eV, indirect, from a point near k = (0.13, 0.07, 0) to Γ. At their nearest, the two edges' k-points lie 0.15 Å⁻¹ apart. The least direct gap is 2.15 eV, at Γ. Without the coupling the band gap is 2.26 eV. The change that the coupling makes was found on a coarser k-mesh. Here k is in the reciprocal axes of the conventional cell."]}, "run_times": {"this_calculation": ["r²SCAN DFPT permittivity and Born charges with their ground state (14 atoms, 36 k-points, 36-point k-mesh for the density and further k-points of its own for the field's response): 6.6 min on 16 vCPUs (Intel Xeon).", "r²SCAN-based global hybrid single point with band energies, 2 runs (14 atoms): 2.4 min (18 k-points, bands at 3 k-points) and 3.1 min (9 k-points, bands at 5 k-points) on 16 vCPUs.", "r²SCAN+SOC single point with band energies (14 atoms, 18 k-points, with a search for the band edges over many further k-points): 20 s on 16 vCPUs (AMD EPYC).", "r²SCAN-based global hybrid+SOC single point with band energies (14 atoms, 9 k-points, bands at 2 k-points): 4.2 min on 32 vCPUs (AMD EPYC).", "Together these used 5.5 vCPU-hours."]}}